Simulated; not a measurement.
{"formula": "K2HfBr4Cl2", "space_group": "C2/m", "property": "orbital make-up of the electronic states", "method": {"name": "r²SCAN+rVV10, with Löwdin's projections of the states", "program": "our DFT code", "known_error": "In our tests on 61 crystals, our DFT code and VASP agreed within 0.05 eV on a centre and 1 point on a share nine times in ten, but another choice of orbitals often changes a share by 10 to 60% of itself, and typically moves a centre by 0.1 eV, or by 0.3 for an early metal's d and 0.7 for a metal's p."}, "notes": ["Our DFT code projects the states on free atoms' orbitals, made orthogonal by Löwdin's method, and our own script averages over energy, so counts and shares are approximate.", "A shell's centre is the mean energy of the middle 80% of its filled states, over all its element's atoms, and its marks are the means around their 10% and 90% points. Its count includes its share of the bonds, so a formally empty shell has one too.", "Energies are from the valence-band top, and states are counted down to −17 eV. A shell may have gaps between its marks, so its centre is a mean and needn't be a level. Weight in a distant band can pull a mark far out, and the centre too.", "The shares of the highest filled and the lowest empty state are means over any states that are degenerate with them. Those within 0.3 eV can differ, since a flatter band nearby can outweigh that state.", "The rest of the states lies in shells that aren't named, such as most elements' outer s, or in no orbital, as between the atoms. Most metals' empty p shells aren't projected on, so their neighbours' counts and shares take in part of that weight.", "These states are calculated without spin–orbit coupling, which would split Br 4p and Hf 5d.", "The remaining notes are on the crystal's structure and ground state.", "The gap of a halide in r²SCAN+rVV10 is typically 25 to 35% too narrow, by our tests."], "values": {"filled_shells": {"K 3p": {"electrons_per_atom": 6.0, "centre_eV": -12.13, "lower_mark_eV": -12.2, "upper_mark_eV": -12.1}, "Hf 5d": {"electrons_per_atom": 2.5, "centre_eV": null, "lower_mark_eV": null, "upper_mark_eV": -1.8}, "Br 4p": {"electrons_per_atom": 5.5, "centre_eV": -1.39, "lower_mark_eV": -2.8, "upper_mark_eV": -0.4}, "Cl 3p": {"electrons_per_atom": 5.5, "centre_eV": -1.97, "lower_mark_eV": -3.2, "upper_mark_eV": -0.6}}, "shares_within_0.3_eV_of_the_valence_band_top_percent": {"Br 4p": 95, "Cl 3p": 4, "the rest": 1}, "shares_within_0.3_eV_of_the_conduction_band_bottom_percent": {"Hf 5d": 77, "Br 4p": 12, "Cl 3p": 3, "the rest": 8}, "shares_of_the_highest_filled_state_percent": {"Br 4p": 99}, "shares_of_the_lowest_empty_state_percent": {"Hf 5d": 76, "Br 4p": 16, "the rest": 8}}, "structure": {"cell": {"a": 12.376, "b": 7.379, "c": 7.495, "beta": 127.69}, "sites": [["K", "4i", 0.2481, 0, 0.7659], ["Hf", "2a", 0, 0, 0], ["Br", "8j", 0.0357, 0.249, 0.2795], ["Cl", "4i", 0.2438, 0, 0.182]], "relaxed_in": "r²SCAN+rVV10", "starting_structure": "a calculated one from the Alexandria database"}, "ground_state": {"method": "r²SCAN+rVV10", "program": "our DFT code", "energy_above_hull_meV_per_atom": 6, "magnetic_order": "none"}, "notes_on_the_results": {"notes": ["Part of Hf 5d lies far down, among the s bands, which pull its lower mark down to −12.8 eV, and can pull its centre too, which comes out at −3.42 eV, so neither is given as a value.", "The highest energy at which K 3p holds most of the states is −12.07 eV, and the next band begins 0.30 eV above that."]}, "run_times": {"this_property": ["Our DFT code, r²SCAN+rVV10 single point with density of states (9 atoms, 5×5×5 k-mesh, 11×11×11 k-mesh for the density of states): 48 s on 16 vCPUs (Intel Xeon)."]}}